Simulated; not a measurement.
{"formula": "Sc6AuBi2", "space_group": "P-62m", "property": "magnetic ground state among collinear orders", "method": {"name": "r²SCAN", "program": "dft", "known_error": "On metals with no moment on V to Ni or in an f shell in our tests, it told rightly whether a magnet has a net moment or is an antiferromagnet in 4 of 7, gave moments to 7 of 18 that have no magnetic order, and made weak magnets' moments several times too large. Its competing phases and elements may have used any of our builds. Put on one zero, their energies agreed within 0.13 meV per atom in nine of ten, but about one magnetic run in fifty ended in another state."}, "notes": ["The moments are spins alone, and a site's is that within a sphere whose radius is about 0.4 of its atom's shortest bond.", "A label such as Sc1 counts that element's sites, in the structure's order.", "The values with spin–orbit coupling rest on a further run, with no atom moved and the spins started along c. All the others leave it out.", "The polarisation is averaged over about 0.1 eV.", "r²SCAN can give a metal moments that are too large, or that the real one lacks, and can choose the wrong order."], "caution": "Some of these results are doubtful; see the notes after them.", "structure": {"cell": {"a": 7.815, "c": 4.066}, "sites": [["Sc", "3f", 0.3981, 0, 0], ["Sc", "3g", 0.7588, 0, 0.5], ["Au", "1a", 0, 0, 0], ["Bi", "2d", "1/3", "2/3", 0.5]], "relaxed_in": "r²SCAN", "starting_structure": "a calculated one from the Alexandria database"}, "values": {"magnetic_order": "ferromagnetic", "kind_of_order_is_decided_in_this_method": true, "net_moment_μB_per_formula_unit": 5.36, "magnetisation_T": 0.29, "site_moments_μB": {"Sc1": 0.58, "Sc2": 0.43, "Au": 0.09, "Bi": -0.05}, "spin_polarisation_at_fermi_level_percent": 48, "with_spin_orbit": {"sizes_of_spin_moments_μB": {"Sc": {"from": 0.43, "to": 0.58}}, "net_spin_moment_μB_per_formula_unit": 5.38}, "without_it_on_the_same_k_points": {"sizes_of_spin_moments_μB": {"Sc": {"from": 0.44, "to": 0.58}}, "net_spin_moment_μB_per_formula_unit": 5.4}, "list_of_orders": [{"order": "parallel spins", "energy_meV_per_magnetic_atom": 0}, {"order": "spins opposed in half of the Sc1–Sc2 pairs at 3.48 Å, none of the Sc1–Sc1 pairs at 4.07 Å and none of the Sc2–Sc2 pairs at 4.07 Å (0.2 to 0.5 μB on only 5/6 of the Sc)", "energy_meV_per_magnetic_atom": 28}, {"order": "spins opposed in 2/3 of the Sc1–Sc2 pairs at 3.48 Å, none of the Sc1–Sc1 pairs at 4.07 Å and none of the Sc2–Sc2 pairs at 4.07 Å (0.2 to 0.5 μB on Sc)", "energy_meV_per_magnetic_atom": 28}]}, "ground_state": {"method": "r²SCAN", "program": "dft", "energy_above_hull_meV_per_atom": 29}, "notes_on_the_results": {"notes": ["By their coarse meshes of k-points, the list's energies can be several meV off.", "This is the lowest state found from ten collinear starts. The list's distances and energies, per Sc, are from rougher runs with fewer k-points, on the structure relaxed from parallel spins. With the two compared states relaxed and with the full k-points, the best other state (spins opposed in 2/3 of the Sc1–Sc2 pairs at 3.48 Å, none of Sc1–Sc1 at 4.07 Å and none of Sc2–Sc2 at 4.07 Å) lies 21 meV per Sc higher. The list leaves out further states, from +39 up."]}}